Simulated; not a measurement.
{"formula": "ScZrCo2Al", "space_group": "Imm2", "property": "magnetocrystalline anisotropy and orbital moments", "method": {"name": "r²SCAN with spin–orbit coupling, in the projected form, by second variation, summed by tetrahedra, without the spins' canting", "program": "dft", "known_error": "On 20 ferromagnetic metals in our tests, given their measured structures and orders, it had the measured easy direction for 16 and the anisotropy constant within a factor of two for 10, but another order can reverse its sign. r²SCAN has no unique form for spins that can tilt. On 60 random magnets with small cells, in the DFT code but with smearing, older PAW data and coarser k-meshes, the spin–orbit part in its multicollinear form, which we trust less, differed from the projected form's by a median of 21%, and had the other sign for 6."}, "notes": ["The anisotropy is for 0 K, and includes the dipolar energy. We haven't tested the orbital moments against measurements.", "The remaining notes are on the crystal's structure and ground state.", "r²SCAN puts the magnetic metals Cr, Fe and Co too low in energy beside many of their compounds, so one that has been made can seem unstable, most of all where that element is among its competing phases.", "r²SCAN can give a metal moments that are too large, or that the real one lacks, and can choose the wrong order."], "caution": "The crystal's structure or ground state is in some doubt; see the notes after the results.", "values": {"anisotropy_constant_MJ_per_m3": 0.094, "anisotropy_energy_meV_per_magnetic_atom": 0.023, "easy_axis": "[0 0.32 1]", "hard_axis": "a", "direction_is_clear_of_the_k_point_error": true, "orbital_moments_μB": {"spins along [0 0.32 1]": {"Sc": -0.003, "Zr": -0.002, "Co": 0.045}, "spins along [0 1 −0.15]": {"Sc": -0.002, "Zr": -0.001, "Co": 0.039}}}, "structure": {"cell": {"a": 4.129, "b": 5.146, "c": 7.513}, "sites": [["Sc", "2a", 0, 0, 0], ["Zr", "2a", 0, 0, 0.4185], ["Co", "4d", 0, 0.2831, 0.7079], ["Al", "2b", 0, 0.5, 0.2075]], "relaxed_in": "r²SCAN", "starting_structure": "a calculated one from the Open Quantum Materials Database"}, "ground_state": {"method": "r²SCAN", "program": "dft", "energy_above_hull_meV_per_atom": 70, "magnetic_order": "antiferromagnetic", "kind_of_order_is_decided_in_this_method": false}, "notes_on_the_results": {"notes": ["In the calculated order, spins are parallel out to 2.23 Å, and opposed in all of the Co–Co pairs at 2.91 Å and in none at 4.13 Å. The real crystal's pattern can be another.", "Spin–orbit coupling is added to the collinear state by second variation. In r²SCAN the spin moments within atomic spheres are Sc ±0.04; Zr ±0.05; Co ±0.84 and ±0.78 μB.", "The easiest direction is [0 0.32 1]. Spins along [0 1 −0.15] cost 0.0235 meV per magnetic atom more, and along a, the hardest, 0.0353. The barrier between the first two is K = 0.094 MJ/m³, to within about 0.012 from the k-points and how they are summed. The order has less symmetry than the crystal, and this is for the domain whose spins are reversed by the shortest step along [111] and kept by that along [1 1 −1].", "In meV per magnetic atom, the energy along [0 1 −0.15] less that along [0 0.32 1] is made of +0.0221 from spin–orbit coupling in second variation with smearing, +0.0042 from removing the smearing and −0.0028 from the dipolar fields between the atoms (without a sample's shape). Half the change in each element's spin–orbit energy is Sc −0.0038, Zr −0.0089, Co +0.0353, Al −0.0009. That splits what two elements cause together equally between them, and would add up to the first part if second order were exact.", "Orbital moments are means over a site's atoms, projected on orthogonalised (Löwdin) atomic orbitals, in second variation, and positive where parallel to the atom's spin.", "The dipolar part is summed over the spin density of the run without spin–orbit coupling. It leaves out each atom's field on itself, taking an atom to be all the points that lie nearest to it. With touching spheres as the atoms, it would be −0.0035 meV per magnetic atom, in place of −0.0028.", "In its projected form, r²SCAN sees the spin density only along the direction that is being tested, so a tilt of the spins away from that direction has no exchange field. Symmetry lets the spins cant when they lie along some of these directions. The projected form leaves out the energy of that canting, which can exceed the whole anisotropy, and reverse its sign.", "The finest k-mesh has 1,920 points. The directions' energies are summed on it by tetrahedra, which have no smearing but converge more slowly with the k-mesh. The density, the spin and orbital moments and the elements' shares have a Gaussian smearing of 0.1 eV. The PAW data and the cutoff, of 561 eV, are the defaults of the DFT code.", "The remaining notes are on the crystal's structure and ground state.", "The magnetic order is undecided, since the lowest states are too close to rank with confidence."]}, "run_times": {"this_property": ["r²SCAN single point (10 atoms, 240 k-points, spin-polarised): 80 s on 4 vCPUs (Intel Xeon).", "NumPy and SciPy, dipolar sum over the spin density: 8 s on 4 vCPUs (Intel Xeon).", "r²SCAN single point with force-theorem magnetic anisotropy, continued from the converged state (10 atoms, 240 k-points, 1,920-point k-mesh for the non-self-consistent bands, spin-polarised): 25 min on 4 vCPUs (Intel Xeon).", "Together these used 1.8 vCPU-hours."]}}